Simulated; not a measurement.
{"material": "Al0.75Sc0.25N with Ga on 8.33% of the cation sites, as a (0001) film at +2% biaxial strain", "series": ["Al0.75Sc0.25N with 4 X on cation sites, in a cell of 48 formula units, as a film at +2% strain: the element X changes", "Al0.75Sc0.25N with 4 Ga on cation sites, in a cell of 48 formula units, as a film: the strain changes", "Al0.75Sc0.25N with n Ga on cation sites, in a cell of 48 formula units, as a film at +2% strain: the number n changes"], "method": "Plane-wave PAW DFT in our DFT code, with static nuclei, in a neutral periodic cell of 48 formula units, Al32Sc12Ga4N48. Structures were searched with the learned potential PET-MAD, which also proposed the steps, and relaxed on r²SCAN+rVV10's forces at the k-point (¼, ¼, ¼). Values in r²SCAN, PBEsol and LDA are each relaxed again in that functional, on its own lattice, and HSE06's are single points on the r²SCAN+rVV10 structures. Energies, gaps and charges are taken on four k-points that include Γ, after a search for lower electronic states, which also tries spin in the main method, and in the others if the gap is narrow. A gap is between the last filled and the first empty level there, a defect's included. The smooth cutoff is centred at 570 eV, or 510 eV in HSE06. The film is a bulk cell with no surfaces, whose plane is held at this strain from the same composition's stress-free wurtzite phase (positive is tensile). Its height is free. The cations are in one fixed quasi-random arrangement. VASP 6.6.1 repeated the r²SCAN+rVV10 points at (¼, ¼, ¼) and 600 eV. Coordinations are Hoppe's effective ones, with their weighted bond lengths. The layered structure is the wurtzite's own cell, relaxed with each column's mean buckling held at zero, so it needn't be a minimum. Two cells' levels are lined up by the mean electrostatic potential at their N atoms. There is no vibrational, surface or interface energy.", "known_errors": ["The checks against measurements give mean differences, for r²SCAN+rVV10 unless another method is named. Our marks were set beforehand. A value's is in brackets, and changes between compositions or stresses have to be within 50% of their size, with 80% going the right way.", "The lattice constant a, against AlScN and GaScN films: 0.8% off on 13 values (mark 1%); the changes are 31% off; 9 of 9 go the right way. This met our marks.", "The ratio c/a, against AlScN, AlBN, GaScN and ZnMgO films: 0.9% off on 20 values (mark 1.5%); the changes are 33% off; 12 of 12 go the right way. This met our marks.", "The HSE06 gap, against AlScN, AlBN, AlYN and ZnMgO films: 12% off on 13 values (mark 10%); the changes are 39% off; 7 of 8 go the right way. This missed our marks.", "The dopant's share past which rock salt is lower than wurtzite, against where it first appears in films: 33% off on 4 values (mark 25%). This missed our marks. It's 49% against 35 to 40% in AlScN, 37% against 58% in ZnMgO, and 19% against 30% in AlCrN.", "Other dopants weren't checked, nor the effects of vacancies or strain.", "VASP's r²SCAN+rVV10 differs by 1% on 7 energies (of 339 meV per formula unit on average).", "In undoped crystals, on 33 energies (of 350 meV per formula unit on average), the differences from the RPA are 3% for r²SCAN+rVV10, 5% for r²SCAN, 9% for PBEsol, 6% for LDA and 4% for HSE06.", "A doped cell's stress-free phases are searched twice, the second time harder. So a lower form may remain.", "Another quasi-random arrangement of the dopants changed 36 energies between phases by 5% on average, and 27 meV per formula unit at most."], "energy_over_the_wurtzite_phase_meV_per_formula_unit": {"layered hexagonal (held flat)": {"r²SCAN+rVV10": 180.6, "r²SCAN": 190.5, "PBEsol": 145.4, "LDA": 140.7, "HSE06": 181.6, "r²SCAN+rVV10 in VASP": 178.7, "methods_agree_on_the_sign": "yes"}}, "lowest_of_these": {"r²SCAN+rVV10": "wurtzite", "r²SCAN": "wurtzite", "PBEsol": "wurtzite", "LDA": "wurtzite", "HSE06": "wurtzite", "r²SCAN+rVV10 in VASP": "wurtzite"}, "changes": {"from": "Al0.75Sc0.25N with Ga on 8.33% of the cation sites, as a (0001) film at 0% biaxial strain", "the layered hexagonal (held flat) phase's energy over the wurtzite phase's, in meV per formula unit": {"r²SCAN+rVV10": -126.9, "r²SCAN": -125.4, "PBEsol": -122.0, "LDA": -126.3, "HSE06": -125.3, "methods_agree_on_the_sign": "yes"}, "the wurtzite phase's gap, in eV": {"r²SCAN+rVV10": -0.42, "r²SCAN": -0.41, "PBEsol": -0.43, "LDA": -0.46, "HSE06": -0.42, "methods_agree_on_the_sign": "yes"}, "the wurtzite phase's last filled and first empty levels, in eV": {"HSE06": [0.31, -0.11]}}, "phases": {"wurtzite": {"search": "PET-MAD relaxed 17 starts, of which 17 kept this phase, and r²SCAN+rVV10 refined 1.", "r²SCAN+rVV10": {"a_A": 3.288, "c_A": 4.919, "c_over_a": 1.496, "mean_u": 0.3995, "least_and_most_buckling_of_a_column_A": [0.26, 0.57], "volume_per_cation_site_A3": 23.03, "by_element": {"Al": {"coordination": 4.0, "bond_A": 1.917, "bader_charge_e": 2.49}, "Ga": {"coordination": 4.0, "bond_A": 1.97, "bader_charge_e": 1.64}, "Sc": {"coordination": 4.0, "bond_A": 2.094, "bader_charge_e": 1.9}, "N": {"coordination": 3.8, "bond_A": 1.951, "bader_charge_e": -2.27}}, "mean_stress_in_the_plane_GPa": 6.4}, "r²SCAN": {"a_A": 3.292, "c_A": 4.934}, "PBEsol": {"a_A": 3.294, "c_A": 4.903}, "LDA": {"a_A": 3.268, "c_A": 4.851}, "gap_eV": {"r²SCAN+rVV10": 3.52, "r²SCAN": 3.56, "PBEsol": 3.03, "LDA": 2.97, "HSE06": 4.4}}, "layered hexagonal (held flat)": {"r²SCAN+rVV10": {"a_A": 3.288, "c_A": 4.416, "c_over_a": 1.343, "mean_u": 0.5, "least_and_most_buckling_of_a_column_A": [0.0, 0.0], "volume_per_cation_site_A3": 20.67, "by_element": {"Al": {"coordination": 3.9, "bond_A": 1.899, "bader_charge_e": 2.52}, "Ga": {"coordination": 3.7, "bond_A": 1.92, "bader_charge_e": 1.71}, "Sc": {"coordination": 4.6, "bond_A": 2.068, "bader_charge_e": 1.87}, "N": {"coordination": 3.9, "bond_A": 1.935, "bader_charge_e": -2.29}}, "mean_stress_in_the_plane_GPa": -15.5}, "r²SCAN": {"a_A": 3.292, "c_A": 4.429}, "PBEsol": {"a_A": 3.294, "c_A": 4.404}, "LDA": {"a_A": 3.268, "c_A": 4.357}, "gap_eV": {"r²SCAN+rVV10": 2.13, "r²SCAN": 2.15, "PBEsol": 1.72, "LDA": 1.67, "HSE06": 2.95}, "last_filled_and_first_empty_levels'_shifts_from_the_wurtzite_phase_eV": {"HSE06": [1.11, -0.34]}}}, "r²SCAN+rVV10_structure_of_the_wurtzite_phase": {"cell_A": [[9.864, 0.0, 0.0], [0.0, 11.39, 0.0], [0.0, 0.0, 9.837]], "fractional_positions": {"Al": "0.9985 0.0040 0.0019; 0.1607 0.2509 0.0039; 0.9984 0.1626 0.2527; 0.1614 0.4114 0.2500; 0.9933 0.0015 0.5033; 0.1524 0.2531 0.5008; 0.9942 0.1675 0.7530; 0.0010 0.5003 0.0017; 0.1559 0.9199 0.2573; 0.9944 0.4979 0.5030; 0.1561 0.7538 0.5089; 0.9898 0.6653 0.7491; 0.1580 0.9206 0.7487; 0.3300 0.1727 0.2626; 0.5028 0.4077 0.2609; 0.5102 0.2472 0.5013; 0.3333 0.4960 0.0102; 0.5019 0.7496 0.9990; 0.5080 0.9211 0.2577; 0.5112 0.7519 0.5051; 0.5043 0.9129 0.7470; 0.8371 0.2457 0.0031; 0.6695 0.1602 0.2575; 0.6746 0.9977 0.5061; 0.8344 0.2492 0.5022; 0.6760 0.1642 0.7485; 0.8389 0.7503 0.0007; 0.8374 0.9200 0.2544; 0.6777 0.5023 0.5035; 0.8337 0.7514 0.5036; 0.6769 0.6721 0.7544; 0.8405 0.9152 0.7500", "Ga": "0.1581 0.4157 0.7545; 0.0023 0.6708 0.2554; 0.8372 0.4155 0.7551; 0.6653 0.5019 0.0001", "Sc": "0.1563 0.7512 0.9866; 0.3298 0.0008 0.0024; 0.5022 0.2525 0.9978; 0.3324 0.9942 0.4835; 0.3274 0.1658 0.7327; 0.5060 0.4187 0.7358; 0.3314 0.6734 0.2421; 0.3270 0.4964 0.4824; 0.3342 0.6685 0.7390; 0.6733 0.9953 0.9897; 0.8352 0.4123 0.2400; 0.6693 0.6707 0.2408", "N": "0.9991 0.0029 0.1965; 0.1622 0.2470 0.1994; 0.9958 0.1636 0.4455; 0.1446 0.4102 0.4405; 0.9970 0.0052 0.6955; 0.1448 0.2536 0.6919; 0.9988 0.1682 0.9473; 0.1654 0.4168 0.9557; 0.0134 0.5067 0.1923; 0.1581 0.7636 0.1977; 0.9976 0.6646 0.4553; 0.1452 0.9118 0.4490; 0.9977 0.5037 0.6958; 0.1478 0.7563 0.7065; 0.9828 0.6553 0.9401; 0.1537 0.9276 0.9403; 0.3315 0.0035 0.2279; 0.5014 0.2438 0.2142; 0.3297 0.1828 0.4602; 0.5185 0.4115 0.4577; 0.3324 0.9832 0.6990; 0.5162 0.2401 0.6952; 0.3203 0.1748 0.9461; 0.4959 0.4273 0.9476; 0.3340 0.4836 0.2130; 0.5003 0.7676 0.1909; 0.3321 0.6846 0.4645; 0.5202 0.9115 0.4497; 0.3207 0.4937 0.6906; 0.5192 0.7525 0.6969; 0.3415 0.6588 0.9634; 0.4981 0.9055 0.9383; 0.6699 0.9995 0.2038; 0.8329 0.2334 0.1958; 0.6720 0.1617 0.4512; 0.8340 0.4143 0.4525; 0.6730 0.9979 0.7037; 0.8345 0.2479 0.6952; 0.6809 0.1712 0.9397; 0.8382 0.4121 0.9602; 0.6525 0.4928 0.1982; 0.8456 0.7613 0.1930; 0.6715 0.6661 0.4521; 0.8348 0.9159 0.4491; 0.6835 0.5127 0.6973; 0.8349 0.7539 0.6962; 0.6708 0.6725 0.9532; 0.8512 0.9089 0.9419"}}, "run_times": ["one phase's search with PET-MAD, and its r²SCAN+rVV10 relaxations in our DFT code, 2 runs (96 atoms): 196 to 245 s each on 8 vCPUs (AMD EPYC).", "one phase's r²SCAN+rVV10 relaxations in our DFT code as a clamped film, with starts and steps from PET-MAD (96 atoms): 150 s on 8 vCPUs (AMD EPYC).", "one route's r²SCAN+rVV10 relaxations and elastic bands in our DFT code, with starts and steps from PET-MAD (96 atoms): 1,293 s on 8 vCPUs (Intel Xeon).", "r²SCAN+rVV10 single points in our DFT code, with a search for lower electronic states and Bader charges (96 atoms): 468 s on 8 vCPUs (AMD EPYC).", "the phases, bands and saddle relaxed again in r²SCAN, in our DFT code, with steps from PET-MAD (96 atoms): 485 s on 8 vCPUs (Intel Xeon).", "r²SCAN single points in our DFT code, with a search for lower electronic states (96 atoms): 270 s on 8 vCPUs (Intel Xeon).", "the phases, bands and saddle relaxed again in PBEsol, in our DFT code, with steps from PET-MAD (96 atoms): 580 s on 8 vCPUs (Intel Xeon).", "PBEsol single points in our DFT code, with a search for lower electronic states (96 atoms): 81 s on 8 vCPUs (Intel Xeon).", "the phases, bands and saddle relaxed again in LDA, in our DFT code, with steps from PET-MAD (96 atoms): 730 s on 8 vCPUs (Intel Xeon).", "LDA single points in our DFT code, with a search for lower electronic states (96 atoms): 55 s on 8 vCPUs (Intel Xeon).", "HSE06 single points in our DFT code, with a search for lower electronic states (96 atoms): 25 s on one H100."]}